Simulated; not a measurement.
{"formula": "Ti4Mn3Au", "space_group": "P4/mmm", "property": "optical response and colour of a metal", "method": {"name": "r²SCAN", "program": "dft", "known_error": "In our tests on 21 metals, its reflectance near 633 nm missed the measured one by 4 percentage points in the median, but by 19 to 28 in copper, TiN and AuAl₂, and in an earlier test by 38 in VN."}, "notes": ["The spectrum is that of independent particles, without local fields or spin–orbit coupling. The free electrons' damping isn't calculated, but taken as 0.1 eV. The transitions between bands are smeared by 0.1 eV, and their lifetimes, which would smooth peaks and dips, are left out.", "A reflectance is a flat surface's at normal incidence, and the colour is that of its mirror reflection in daylight. They and ε are means over polarisations. The film is free-standing and has that mean ε, and the sunlight is AM1.5G. The sphere is far smaller than the wavelength, and a value for a range is a mean over photon energy. The dip is the lowest clear local minimum from 390 to 750 nm, and its place is only rough.", "These are the figures of the magnetic order that is given, and can change much with that order. The plasma energy and colour can be far off if the moments are false.", "The lowest plasmon is taken as the first energy at which ε₁ rises through zero with an ε₂ under 2, or under 5 if that zero is sharp. The strongest peak of energy loss can lie far higher. Over 8 eV ε₁ often grazes zero, so the plasmon can be many eV wide, and another zero could have counted. Its energy hasn't been tested against measurement.", "The remaining notes are on the crystal's structure and ground state.", "r²SCAN can give a metal moments that are too large, or that the real one lacks, and can choose the wrong order."], "values": {"unscreened_plasma_energy_of_free_electrons_eV": 3.71, "polarisation_of_plasmon_and_onset": "none, as they are those of the mean ε", "lowest_plasmon_eV": 14.74, "interband_onset_eV": null, "reflectance_percent": {"450 nm": 52, "550 nm": 55, "633 nm": 52, "650 nm": 53}, "permittivity_at_633_nm": {"ε1": 5.5, "ε2": 23}, "dip_in_reflectance": {"wavelength_nm": 420, "reflectance_percent": 51}, "interband_ε2": {"0.5 eV": 55, "0.75 eV": 38, "1 eV": 34, "1.25 eV": 34, "1.5 eV": 29, "2 eV": 23, "3 eV": 20, "5 eV": 9.2}, "colour_CIELAB": {"L*": 79, "a*": -2, "b*": 2, "C*": 3}, "sunlight_absorbed_by_an_opaque_piece_percent": 42, "daylight_through_a_10_nm_film_percent": 18, "width_of_hyperbolic_range_eV": 0.0, "absorption_of_a_small_sphere_in_water_um2_per_um3": {"400 to 700 nm": 11, "700 to 1350 nm": 4.5}, "mean_interband_ε2_from_800_to_2500_nm": 36}, "structure": {"cell": {"a": 3.021, "c": 12.671}, "sites": [["Ti", "2g", 0, 0, 0.1282], ["Ti", "2g", 0, 0, 0.3523], ["Mn", "1c", 0.5, 0.5, 0], ["Mn", "2h", 0.5, 0.5, 0.2444], ["Au", "1d", 0.5, 0.5, 0.5]], "relaxed_in": "r²SCAN", "starting_structure": "a guess, made by putting other elements into another crystal's structure, and relaxing or resizing it with learned potentials"}, "ground_state": {"method": "r²SCAN", "program": "dft", "energy_above_hull_meV_per_atom": 38, "magnetic_order": "ferrimagnetic"}, "notes_on_the_results": {"notes": ["The free electrons' plasma energy is 3.71 eV (3.7 across c and 3.8 along c). The mean ε₁ first rises through zero at 0.85 eV, but with an ε₂ of 39 that is too damped to count as a plasmon. The lowest zero that is sharp, or has little loss, is the plasmon at 14.74 eV.", "The mean ε₂ of the transitions between bands is already over 1 at 0.3 eV, the lowest energy that is looked at, so no onset is given. A clear window, in which it stays under 1 just above the plasmon, is looked for only where the plasmon lies under 5 eV.", "At 633 nm, depending on the polarisation, it reflects 55% across c and 46% along c, a contrast of 9 points.", "The absorption of a small sphere of it in water has no strong, clear peak between 0.5 and 5 eV, but rises to 51 μm² per μm³ by 5 eV. The sphere's plasmon needs ε₁ near −3.5 and a small ε₂.", "From 1.18 eV to 1.71 eV, ε₁ is negative for one polarisation and positive for another, and that is the widest of several such stretches. But to count as hyperbolic it has to be larger in size than ε₂ in both, and no such range is 0.05 eV wide. Within that stretch it comes nearest at 1.60 eV, where ε is 5.0 + 28i across c and −4.0 + 21i along c."]}, "run_times": {"this_property": ["r²SCAN single point with independent-particle optics (8 atoms, 768 k-points, 71 empty bands, k·p interpolation between the k-points, spin-polarised): 48 min on 4 vCPUs (AMD EPYC)."]}}